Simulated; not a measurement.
{"subject": "Segregation of Mn to the coincidence interface of Cu(111) with two sheets of 2H-MoS2", "series": ["Guests at the coincidence interface of Cu(111) with two sheets of 2H-MoS2, in which the guest changes", "Mn at the interfaces of Cu (fcc), in which the other material or the faces that meet changes"], "method": "Plane-wave PAW r²SCAN+rVV10, at a cutoff of 480 eV, with no spin–orbit coupling, zero-point energy or entropy. The periodic cell has 186 sites and one guest for every 1.04 nm² of the interface, 11.0 Å from its images. Its size is fixed, and its second interface, whose atoms are held, is 12.5 Å away across the Cu. The learned potential PET-OMAT proposed forms at the interface from 29 starts. r²SCAN+rVV10 relaxed 10 of those forms, mostly the likeliest to be lowest. The perfect crystal, in a cell of 108 sites, was searched likewise. The starts had the guest both on sites and in holes, and an atom that it replaces goes to the perfect crystal. A guest beside a vacancy wasn't tried, and a large one may lie lower there. Nor was it tried on the sites of the MoS2 or inside that, where it may lie lower. Relaxations ran to 0.015 eV/Å, looser than the program's default, on 4 k-points with a Gaussian smearing of 0.25 eV. Each energy is a single point on 24 k-points, at a smearing of 0.15 eV, with a search for lower electronic states, extrapolated to no smearing. In those the program solves a few k-points and interpolates to the rest, which isn't its default, and the search's trials take a coarser mesh. The other cells' meshes are about as dense. The other methods are such single points on r²SCAN+rVV10's lowest structures, scaled to their own volume of Cu: rev-vdW-DF2 (360 eV, lengths × 1.0138) and RPBE+D4 (360 eV, lengths × 0.998). Neighbours are an element's atoms up to 1.25 times as far as its nearest. A segregation energy is a form's energy less that of the guest's lowest form in the perfect crystal, so a negative one means that the interface binds it. Whether the guest would dissolve or precipitate isn't tested.", "known_errors": "In our tests on 6 cases at interfaces, twice the area moved the lowest segregation energy by 0.04 eV on average (8% of the mean size, and at most 0.11 eV), and the change in the work of separation by 0.07 eV on average (8% of the mean size, and at most 0.18 eV). Harder searches on other potentials found a form over 0.05 eV lower, in the bulk or at the interface, in none of 20 random cases, and on the faces in 4 of 20. None of those tests had a compound wire or SiO2. ", "lab_check": "Too few measurements could be compared to pass or fail our segregation energies at interfaces. Against the only one, a loosely measured enthalpy at Al's interface with Al₂O₃, r²SCAN bound the guest too weakly, by 57% of the measured size.", "clean_interface": {"method": "r²SCAN+rVV10", "surface_cells_of_wire_and_partner": [19, 12], "angle_between_their_shortest_lattice_vectors_deg": 6.6, "wire_strain_percent": 0, "partner_principal_strains_percent": [-0.2, -0.2], "wire_thickness_A": 12.5, "partner_thickness_A": 11.7, "wire_atoms_in_a_full_layer": 19, "wire_atoms_added_at_the_interface": 0, "wires_outer_layers": [{"atoms": 19, "spacing_from_the_partners_first_layer_A": 2.32}], "pairs_across_the_interface": {"Cu-Mo": {"shortest_A": 3.98}, "Cu-S": {"shortest_A": 2.3, "within_2.84_A": {"pairs_per_nm2": 17.3, "mean_A": 2.55}}}, "work_of_separation_J_m2": 1.04, "work_of_parting_one_layer_within_the_wire_J_m2": 3.53, "found_by": "learned potentials' searches over translations and the number of the wire's atoms, with the lowest forms relaxed in r²SCAN+rVV10. The orientation and termination were chosen, and the interface was kept sharp."}, "in_the_perfect_crystal": [{"form": "in place of Cu", "r²SCAN+rVV10": {"site_without_the_guest": {"neighbours": "12 Cu at a mean 2.52 Å", "Voronoi_volume_A3": 11.3}, "guest_to_neighbours_A": {"Cu": [2.55, 2.55, 2.55, 2.55, 2.55, 2.55, 2.55, 2.55, 2.55, 2.55, 2.55, 2.55]}, "guest_Voronoi_volume_A3": 11.7, "largest_move_of_the_host_A": 0.03, "guest_Bader_charge_e": 0.7, "guest_Hirshfeld_moment_muB": 3.83}, "rev-vdW-DF2": {"guest_Hirshfeld_moment_muB": 3.53}, "RPBE+D4": {"guest_Hirshfeld_moment_muB": 3.48}}], "at_the_interface": [{"form": "in place of Cu, 3.1 Å from the plane", "such_places_per_nm2": 2.88, "r²SCAN+rVV10": {"site_without_the_guest": {"neighbours": "12 Cu at a mean 2.52 Å", "Voronoi_volume_A3": 11.4}, "guest_to_neighbours_A": {"Cu": [2.54, 2.54, 2.54, 2.54, 2.54, 2.55, 2.55, 2.55, 2.57, 2.58, 2.59, 2.59]}, "guest_Voronoi_volume_A3": 11.8, "largest_move_of_the_host_A": 0.06, "guest_Bader_charge_e": 0.71, "guest_Hirshfeld_moment_muB": 3.83, "segregation_energy_eV": -0.05}, "rev-vdW-DF2": {"guest_Hirshfeld_moment_muB": 3.52}, "RPBE+D4": {"guest_Hirshfeld_moment_muB": 3.47}}, {"form": "in place of Cu, 3.2 Å from the plane", "such_places_per_nm2": 2.88, "r²SCAN+rVV10": {"site_without_the_guest": {"neighbours": "12 Cu at a mean 2.52 Å", "Voronoi_volume_A3": 11.3}, "guest_to_neighbours_A": {"Cu": [2.53, 2.53, 2.54, 2.54, 2.54, 2.55, 2.55, 2.55, 2.56, 2.57, 2.58, 2.59]}, "guest_Voronoi_volume_A3": 11.7, "largest_move_of_the_host_A": 0.08, "guest_Bader_charge_e": 0.71, "guest_Hirshfeld_moment_muB": 3.83, "segregation_energy_eV": -0.03}}, {"form": "in place of Cu, 3.2 Å from the plane", "such_places_per_nm2": 2.88, "r²SCAN+rVV10": {"site_without_the_guest": {"neighbours": "12 Cu at a mean 2.51 Å", "Voronoi_volume_A3": 11.3}, "guest_to_neighbours_A": {"Cu": [2.52, 2.53, 2.53, 2.54, 2.55, 2.55, 2.56, 2.56, 2.56, 2.56, 2.57, 2.57]}, "guest_Voronoi_volume_A3": 11.7, "largest_move_of_the_host_A": 0.09, "guest_Bader_charge_e": 0.72, "guest_Hirshfeld_moment_muB": 3.83, "segregation_energy_eV": -0.01}}, {"form": "in place of Cu, 3.2 Å from the plane", "such_places_per_nm2": 2.88, "r²SCAN+rVV10": {"site_without_the_guest": {"neighbours": "12 Cu at a mean 2.51 Å", "Voronoi_volume_A3": 11.2}, "guest_to_neighbours_A": {"Cu": [2.51, 2.53, 2.53, 2.54, 2.54, 2.55, 2.55, 2.55, 2.56, 2.56, 2.57, 2.57]}, "guest_Voronoi_volume_A3": 11.7, "largest_move_of_the_host_A": 0.1, "guest_Bader_charge_e": 0.72, "guest_Hirshfeld_moment_muB": 3.83, "segregation_energy_eV": 0.0}}, {"form": "in place of Cu, 1.3 Å from the plane (the roomiest site)", "such_places_per_nm2": 0.96, "r²SCAN+rVV10": {"site_without_the_guest": {"neighbours": "9 Cu at a mean 2.48 Å and 3 S at a mean 3.04 Å", "Voronoi_volume_A3": 12.6}, "guest_off_that_site_A": 0.37, "guest_to_neighbours_A": {"Cu": [2.54, 2.54, 2.54, 2.55, 2.56, 2.56, 2.71, 2.72, 2.72], "S": [2.73, 2.73, 2.75]}, "guest_Voronoi_volume_A3": 13.1, "largest_move_of_the_host_A": 0.07, "guest_Bader_charge_e": 0.8, "guest_Hirshfeld_moment_muB": 3.96, "segregation_energy_eV": 0.01}}, {"form": "in place of Cu, 1.1 Å from the plane", "such_places_per_nm2": 2.88, "r²SCAN+rVV10": {"site_without_the_guest": {"neighbours": "9 Cu at a mean 2.51 Å and 1 S at a mean 2.50 Å", "Voronoi_volume_A3": 12.5}, "guest_to_neighbours_A": {"S": [2.46], "Cu": [2.5, 2.53, 2.56, 2.57, 2.57, 2.57, 2.59, 2.63, 2.63]}, "guest_Voronoi_volume_A3": 13.1, "largest_move_of_the_host_A": 0.07, "guest_Bader_charge_e": 0.76, "guest_Hirshfeld_moment_muB": 3.93, "segregation_energy_eV": 0.03}}, {"form": "in place of Cu, 3.3 Å from the plane (the tightest site)", "such_places_per_nm2": 2.88, "r²SCAN+rVV10": {"site_without_the_guest": {"neighbours": "12 Cu at a mean 2.50 Å", "Voronoi_volume_A3": 11.1}, "guest_to_neighbours_A": {"Cu": [2.5, 2.52, 2.53, 2.53, 2.53, 2.54, 2.54, 2.55, 2.55, 2.55, 2.55, 2.55]}, "guest_Voronoi_volume_A3": 11.5, "largest_move_of_the_host_A": 0.07, "guest_Bader_charge_e": 0.71, "guest_Hirshfeld_moment_muB": 3.82, "segregation_energy_eV": 0.06}}], "lowest_form": {"segregation_energy_eV": {"r²SCAN+rVV10": -0.05, "rev-vdW-DF2": -0.05, "RPBE+D4": -0.09}, "agreement": "In RPBE+D4 the interface binds the guest. In r²SCAN+rVV10 and rev-vdW-DF2 the value is within 0.05 eV of zero. They span 0.04 eV, or 44% of the largest."}, "cohesion": {"method": "The cell is parted between its two materials by 13 Å of vacuum, with a dipole correction, and relaxed. The change in the work of separation is the guest's energy on the faces less that in its lowest form at the interface (Rice and Wang's measure), so a positive one strengthens it and a negative one embrittles it. This is ideal brittle parting, with no plasticity, and it matters only as far as the guest gathers there. r²SCAN+rVV10 relaxed 4 of the potential's forms on the faces. The two materials stay joined at the cell's second interface.", "lab_check": "This sort missed its lab check, of the sign of a guest's effect on adhesion. With the guest in the lowest form that counted on either face, r²SCAN (in some cases r²SCAN+rVV10) had the right sign in 12 of 13 cases where it lowers a measured adhesion, and in 6 of 11 where it raises one (3 of 11 before we found values on oxides' faces unsound, and stopped counting them). With the guest kept on the wire's face those were 9 of 13 and 9 of 11. Most of the measurements are loose, and a bare face can be far more reactive than a real one.", "with_the_guest_on_the_face_of_the_wire": {"form": "in place of Cu, 0.2 Å beyond the outermost plane of the face of Cu", "r²SCAN+rVV10": {"site_without_the_guest": {"neighbours": "9 Cu at a mean 2.51 Å"}, "guest_to_neighbours_A": {"Cu": [2.57, 2.57, 2.57, 2.57, 2.57, 2.57, 2.68, 2.68, 2.69]}, "largest_move_of_the_host_A": 0.06, "guest_Bader_charge_e": 0.68, "guest_Hirshfeld_moment_muB": 4.28, "change_in_work_function_eV": -0.04, "segregation_energy_eV": -0.14}, "rev-vdW-DF2": {"guest_Hirshfeld_moment_muB": 4.05}, "RPBE+D4": {"guest_Hirshfeld_moment_muB": 4.01}, "change_in_work_of_separation_eV_per_guest": {"r²SCAN+rVV10": -0.09, "rev-vdW-DF2": 0.06, "RPBE+D4": -0.1}, "at_this_coverage": {"r²SCAN+rVV10": {"J_m2": -0.01, "percent_of_the_clean_work": -1.3}}, "agreement": "The methods disagree on the sign. In r²SCAN+rVV10 and RPBE+D4 it lowers the work of separation of the interface. In rev-vdW-DF2 it raises the work of separation of the interface. They span 0.16 eV, or 160% of the largest.", "on_another_form": "In rev-vdW-DF2 the change is that of another of r²SCAN+rVV10's forms there, which lies lower in that method."}, "with_the_guest_on_the_face_of_the_other_material": {"form": "added, 1.7 Å beyond the outermost plane of the face of MoS2", "r²SCAN+rVV10": {"guest_to_neighbours_A": {"S": [2.5, 2.5, 2.5], "Mo": [3.21]}, "largest_move_of_the_host_A": 0.04, "guest_Bader_charge_e": 0.78, "guest_Hirshfeld_moment_muB": 5.26, "change_in_work_function_eV": -0.86, "segregation_energy_eV": 2.28}, "rev-vdW-DF2": {"guest_Hirshfeld_moment_muB": 4.89}, "RPBE+D4": {"guest_Hirshfeld_moment_muB": 4.87}, "change_in_work_of_separation_eV_per_guest": {"r²SCAN+rVV10": 2.33, "rev-vdW-DF2": 2.54, "RPBE+D4": 2.05}, "at_this_coverage": {"r²SCAN+rVV10": {"J_m2": 0.36, "percent_of_the_clean_work": 34.4}}, "agreement": "The methods agree on the sign. In r²SCAN+rVV10, rev-vdW-DF2 and RPBE+D4 it raises the work of this parting, which isn't the easiest. They span 0.49 eV, or 19% of the largest."}}, "structure": {"about": "The lowest form at the interface, relaxed in r²SCAN+rVV10, in Å, from the guest outwards. The interface is normal to z.", "cell": [[-10.069, 4.36, 0.0], [1.259, -10.901, 0.0], [0.0, 0.0, 24.256]], "atoms": "Mn 0.00 0.00 0.00; Cu 1.24 2.21 -0.01; Cu 2.54 0.02 0.00; Cu -2.54 -0.01 -0.07; Cu 1.28 -2.20 -0.05; Cu -1.26 -2.21 -0.09; Cu -0.07 1.45 2.09; Cu -1.29 2.20 -0.05; Cu -1.29 -0.80 2.05; Cu 1.29 -0.76 2.08; Cu 1.26 0.75 -2.12; Cu 0.00 -1.45 -2.14; Cu -1.27 0.74 -2.14; Cu -2.58 1.42 1.97; Cu 0.02 -2.96 1.96; Cu 2.50 -1.42 -2.11; Cu 2.51 1.51 2.05; Cu -0.01 2.90 -2.12; Cu -2.51 -1.44 -2.13; Cu -2.52 -2.93 1.89; Cu -3.81 -0.75 1.91; Cu 3.77 -2.15 -0.07; Cu 3.76 2.20 -0.05; Cu -0.03 4.35 -0.09; Cu -0.01 -4.36 -0.15; Cu -1.35 3.65 1.97; Cu 2.56 -2.93 1.97; Cu 1.18 3.69 2.01; Cu -3.79 -2.18 -0.11; Cu -3.79 2.20 -0.11; Cu 3.75 0.75 -2.13; Cu 2.50 2.91 -2.12; Cu 3.83 -0.69 2.01; Cu 1.25 -3.62 -2.15; Cu -3.78 0.74 -2.13; Cu -1.27 -3.62 -2.17; Cu -2.53 2.91 -2.15; Cu -1.25 -0.70 -4.20; Cu 1.25 -0.69 -4.23; Cu 0.00 1.46 -4.23; S -0.39 1.48 4.35; S 1.45 -1.04 4.35; S -1.66 -1.39 4.29; Cu 2.50 -4.36 -0.11; Cu -2.53 4.37 -0.15; Cu 0.00 -2.88 -4.21; Cu -2.52 1.47 -4.20; Cu 2.50 1.47 -4.23; S 2.70 1.81 4.33; Cu 1.22 -5.08 1.89; Cu -3.79 3.66 1.88; Cu 3.76 -3.61 -2.13; S -3.54 1.12 4.25; Cu 2.51 -2.87 -4.18; Cu -3.78 -0.71 -4.16; Cu 3.75 -0.69 -4.20; Cu -1.27 5.09 -2.17; Cu -2.52 -2.88 -4.19; Cu 1.24 3.63 -4.20; Cu -1.26 3.63 -4.20; S 0.21 -3.94 4.25; Mo 1.26 0.75 5.94; Cu 5.04 -2.91 1.90; S 0.85 4.34 4.29; Mo -1.89 0.40 5.89; Cu -5.06 2.93 -2.13; Mo 0.00 -2.15 5.88; S -2.28 4.00 4.25; S 4.57 -0.70 4.28; Cu 0.00 0.01 -6.32; S 3.33 -3.59 4.25; Cu 3.75 -5.07 1.91; Cu -2.53 5.82 1.83; Cu 5.01 -4.35 -0.11; Cu 2.50 -5.82 -2.13; Cu -5.04 4.39 -0.09; Cu 1.25 -5.08 -4.19; Cu -3.79 5.10 -2.17; Cu -2.52 0.00 -6.23; Cu -1.25 -2.15 -6.25; Cu -3.79 3.65 -4.20; Cu 1.28 -2.14 -6.28; Cu -1.27 2.17 -6.28; Mo -0.62 3.30 5.88; Cu 2.51 0.04 -6.32; Cu 1.24 2.20 -6.32; Mo 3.14 -1.80 5.88; Mo -3.15 -2.52 5.84; Cu 5.02 -2.88 -4.16; Mo 2.52 3.65 5.88; Mo 4.40 1.11 5.87; Cu 3.75 -6.54 -0.07; Mo -3.78 2.93 5.84; Cu 3.76 -5.07 -4.16; Cu -3.80 6.54 -0.15; Cu -3.80 -2.15 -6.20; Cu 0.01 -4.33 -6.23; Cu 3.78 -2.14 -6.23; Cu -3.79 2.19 -6.21; Cu -2.53 5.83 -4.21; Cu -0.01 4.37 -6.25; S -0.44 1.49 7.47; Cu 3.75 2.22 -6.28; S 1.47 -1.09 7.46; Mo 1.89 -4.70 5.84; S -1.70 -1.43 7.43; Cu 5.02 -5.81 -2.13; Cu -5.01 5.88 1.95; Cu 2.52 -4.33 -6.20; Cu -2.53 4.37 -6.23; S 2.75 1.85 7.46; S -3.59 1.12 7.40; S 0.20 -3.99 7.40; Cu -1.31 0.69 -8.35; Cu 0.01 -1.49 -8.35; Cu 1.25 0.75 -8.39; Mo -2.52 5.84 5.82; S 0.85 4.40 7.42; S -2.33 4.03 7.40; Cu -2.55 -1.47 -8.25; S 4.62 -0.71 7.42; Cu -5.06 5.84 -4.21; Mo 5.03 -4.34 5.83; Cu -0.07 2.94 -8.35; Cu 2.59 -1.44 -8.35; S -4.22 6.55 4.25; S 3.36 -3.64 7.40; Cu 5.01 -7.21 1.97; Cu 5.03 -4.34 -6.16; Cu -3.80 0.72 -8.20; Cu -1.26 -3.63 -8.24; Cu 1.29 -3.63 -8.26; Cu -5.06 7.28 -2.15; Cu -2.56 2.91 -8.26; S 5.24 -6.18 4.24; Cu -5.05 4.40 -6.25; Cu 2.48 3.01 -8.35; Cu 3.81 0.80 -8.35; Cu 3.81 -3.60 -8.20; Cu 3.75 -6.51 -6.23; Cu 5.01 -7.25 -4.19; Cu -1.29 5.12 -8.24; Cu -3.80 6.58 -6.23; Cu -4.99 2.94 -8.25; Cu 2.48 -5.75 -8.25; Cu -3.77 5.14 -8.24; S 1.25 0.75 10.46; S -1.92 0.39 10.51; S -0.03 -2.17 10.51; S -4.18 6.57 7.40; S 1.25 0.75 -10.67; S -1.85 0.41 -10.62; S 0.00 -2.11 -10.62; S 5.26 -6.14 7.40; S -0.64 3.32 10.51; S 3.15 -1.81 10.51; S -0.60 3.27 -10.62; Cu 5.00 -5.76 -8.20; S 3.10 -1.76 -10.62; S -3.16 -2.53 10.54; S -3.15 -2.52 -10.56; S 2.52 3.68 10.51; S 4.42 1.11 10.51; S 2.51 3.61 -10.62; S 4.36 1.10 -10.62; S -3.77 2.93 10.54; S -3.78 2.93 -10.56; S 1.88 -4.68 10.54; S 1.88 -4.70 -10.56; Mo -0.42 1.48 12.03; Cu -5.04 7.34 -8.26; Mo 1.45 -1.06 12.03; Mo -1.69 -1.43 12.07; S -2.53 5.84 10.54; S -2.52 5.84 -10.55; S 5.03 -4.34 10.55; Mo 2.72 1.83 12.03; S 5.03 -4.33 -10.56; Mo -3.57 1.12 12.10; Mo 0.20 -3.97 12.09; Mo 0.84 4.39 12.07; Mo 4.61 -0.71 12.07; Mo -2.31 4.03 12.09; Mo 3.34 -3.61 12.10; Mo -4.20 6.56 12.09; Mo 5.24 -6.16 12.10"}, "run_times": ["r²SCAN+rVV10 stresses of the perfect crystal, for its lattice, in the DFT code (1 atoms): 5 s on 16 vCPUs (AMD EPYC).", "relaxations with the learned potential PET-OMAT, which propose the guest's sites, 3 runs (108 to 186 atoms): 81 to 128 s each on 16 vCPUs (AMD EPYC).", "r²SCAN+rVV10 relaxation, 4 runs (108 to 109 atoms): 179 to 1,141 s each on 8 vCPUs (Intel Xeon).", "r²SCAN+rVV10 single point, with a search for lower electronic states, in the DFT code, 3 runs (108 to 186 atoms): 495 to 2,149 s each on 16 vCPUs (AMD EPYC).", "rev-vdW-DF2 stresses of the perfect crystal, for its lattice, in the DFT code (1 atoms): 6 s on 16 vCPUs (AMD EPYC).", "rev-vdW-DF2 single point, with a search for lower electronic states, in the DFT code, 2 runs (108 to 186 atoms): 527 to 1,358 s each on 16 vCPUs (AMD EPYC 9755, Intel Xeon).", "rev-vdW-DF2 single point, with a search for lower electronic states, in the DFT code (108 atoms): 476 s on 8 vCPUs (Intel Xeon).", "RPBE+D4 stresses of the perfect crystal, for its lattice, in the DFT code (1 atoms): 6 s on 16 vCPUs (AMD EPYC).", "RPBE+D4 single point, with a search for lower electronic states, in the DFT code, 2 runs (108 to 186 atoms): 411 to 856 s each on 16 vCPUs (AMD EPYC, AMD EPYC 9755).", "RPBE+D4 single point, with a search for lower electronic states, in the DFT code (108 atoms): 627 s on 8 vCPUs (AMD EPYC).", "r²SCAN+rVV10 relaxation, 13 runs (186 atoms): 198 to 1,869 s each on 16 vCPUs (AMD EPYC, AMD EPYC 9755, Intel Xeon, Intel Xeon 6975P-C).", "r²SCAN+rVV10 single point, with a search for lower electronic states, in the DFT code, 7 runs (186 atoms): 468 to 1,156 s each on 32 vCPUs (AMD EPYC, Intel Xeon).", "rev-vdW-DF2 single point, with a search for lower electronic states, in the DFT code (186 atoms): 438 s on 32 vCPUs (AMD EPYC).", "RPBE+D4 single point, with a search for lower electronic states, in the DFT code (186 atoms): 510 s on 32 vCPUs (Intel Xeon).", "r²SCAN+rVV10 relaxation, 5 runs (186 to 187 atoms): 16 to 39 s each on one H100.", "r²SCAN+rVV10 single point, with a search for lower electronic states, in the DFT code, 4 runs (186 to 187 atoms): 72 to 87 s each on one H100.", "rev-vdW-DF2 single point, with a search for lower electronic states, in the DFT code, 4 runs (186 to 187 atoms): 40 to 52 s each on one H100.", "RPBE+D4 single point, with a search for lower electronic states, in the DFT code, 4 runs (186 to 187 atoms): 39 to 49 s each on one H100."]}